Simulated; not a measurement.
{"formula": "ScMgZr6", "space_group": "Amm2", "property": "orbital make-up of the electronic states", "method": {"name": "r²SCAN, with Löwdin's projections of the states", "program": "our DFT code", "known_error": "In our tests on 61 crystals, our DFT code and VASP agreed within 0.05 eV on a centre and 1 point on a share nine times in ten, but another choice of orbitals often changes a share by 10 to 60% of itself, and typically moves a centre by 0.1 eV, or by 0.3 for an early metal's d and 0.7 for a metal's p."}, "notes": ["Our DFT code projects the states on free atoms' orbitals, made orthogonal by Löwdin's method, and our own script averages over energy, so counts and shares are approximate.", "A shell's centre is the mean energy of the middle 80% of its filled states, over all its element's atoms, and its marks are the means around their 10% and 90% points. Its count includes its share of the bonds, so a formally empty shell has one too.", "Energies are from the Fermi level, and states are counted down to −17 eV. A shell may have gaps between its marks, so its centre is a mean and needn't be a level. Weight in a distant band can pull a mark far out, and the centre too.", "Densities of states are of both spins, and are converged to about 5%, except beside narrow peaks and in dips. Those at the Fermi level are averaged over about 0.1 eV, so beside a steep edge they take in its tail.", "The rest of the states lies in shells that aren't named, such as most elements' outer s, or in no orbital, as between the atoms. Most metals' empty p shells aren't projected on, so their neighbours' counts and shares take in part of that weight.", "The d shell of Sc is wide enough to take in part of the neighbours' states, so its weight in the filled states and at the Fermi level can be too high."], "structure": {"cell": {"a": 5.097, "b": 6.517, "c": 11.235}, "sites": [["Sc", "2a", 0, 0, 0], ["Mg", "2b", 0.5, 0, 0.1661], ["Zr", "2a", 0, 0, 0.4994], ["Zr", "2b", 0.5, 0, 0.6627], ["Zr", "4d", 0, 0.2471, 0.7485], ["Zr", "4e", 0.5, 0.2419, 0.4173]], "relaxed_in": "r²SCAN", "starting_structure": "a calculated one from the Alexandria database"}, "values": {"filled_shells": {"Sc 3d": {"electrons_per_atom": 1.8, "centre_eV": -1.03, "lower_mark_eV": -2.4, "upper_mark_eV": -0.2}, "Zr 4d": {"electrons_per_atom": 3.2, "centre_eV": -1.23, "lower_mark_eV": -2.5, "upper_mark_eV": -0.2}}, "states_at_the_fermi_level_per_eV_per_atom": 0.91, "mean_states_per_eV_per_atom_in_ranges_from_the_fermi_level": {"−1.5 to 0 eV": 1.21, "−0.3 to 0 eV": 1.5, "0 to 0.3 eV": 0.75, "0 to 1.5 eV": 1.18}, "shares_at_the_fermi_level_percent": {"Zr 4d": 73, "Sc 3d": 12, "the rest": 15}, "states_at_the_fermi_level_per_eV_per_atom_of_its_element": {"Sc 3d": 0.9, "Zr 4d": 0.88}}, "ground_state": {"method": "r²SCAN", "program": "our DFT code", "energy_above_hull_meV_per_atom": 72, "magnetic_order": "none"}, "notes_on_the_results": {"notes": ["Within 1.5 eV of the Fermi level the density of states, per eV and atom and averaged over about 0.1 eV, is highest (1.73) at −0.25 eV. It stays above half of that from −2.38 to +0.03 eV, which reaches beyond those 1.5 eV. Within 1.5 eV of the Fermi level it is lowest (0.73) at +0.15 eV."]}, "run_times": {"this_property": ["Our DFT code, r²SCAN single point with density of states (8 atoms, 7×7×7 k-mesh, 1,872-point k-mesh for the density of states): 37 s on 16 vCPUs (AMD EPYC)."]}}